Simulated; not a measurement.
{"formula": "ZrS2", "space_group": "P6_3mc", "property": "electric field gradients and quadrupole couplings", "method": {"name": "r²SCAN+rVV10", "program": "dft", "known_error": "In our tests on 74 crystals, 83 quadrupole couplings of various elements lay typically 10% from the measured ones, and within 25% four times in five, though small ones can be far off."}, "notes": ["The gradients are for atoms at rest. Vzz is the tensor's principal value of largest size. A coupling is the size of eQVzz/h, for the isotope's tabulated quadrupole moment Q (Stone, IAEA, INDC(NDS)-0833, 2021). A site's number counts its element's sites in the structure's order.", "The remaining notes are on the crystal's structure and ground state.", "The gap in r²SCAN+rVV10 is typically 20 to 30% too narrow, by our tests."], "values": {"sites": {"Zr": {"Vzz_1e21_V_per_m2": -0.46, "asymmetry": 0.0, "isotope": "91Zr", "quadrupole_coupling_size_MHz": 1.94, "highest_NQR_line_MHz": 0.583}, "S1": {"Vzz_1e21_V_per_m2": -0.147, "asymmetry": 0.0, "Vzz_axis": "along c", "isotope": "33S", "quadrupole_coupling_size_MHz": 0.246, "highest_NQR_line_MHz": 0.123}, "S2": {"Vzz_1e21_V_per_m2": -0.2, "asymmetry": 0.0, "Vzz_axis": "along c", "isotope": "33S", "quadrupole_coupling_size_MHz": 0.342, "highest_NQR_line_MHz": 0.171}}}, "structure": {"cell": {"a": 3.677, "c": 11.854}, "sites": [["Zr", "2b", "1/3", "2/3", 0], ["S", "2a", 0, 0, 0.1216], ["S", "2b", "1/3", "2/3", 0.3785]], "relaxed_in": "r²SCAN+rVV10", "starting_structure": "a calculated one from the Open Quantum Materials Database"}, "ground_state": {"method": "r²SCAN+rVV10", "program": "dft", "energy_above_hull_meV_per_atom": 0, "magnetic_order": "none"}, "notes_on_the_results": {"notes": ["By Löwdin's projections, S1's p orbital along the axis of Vzz holds 1.56 electrons, and the two across it 1.54 each on average; S2's p orbital along the axis of Vzz holds 1.56 electrons, and the two across it 1.54 each on average. These counts move charge from anions to cations, so they compare only between sites with like neighbours, and to about 0.03 electron. In our tests an imbalance of under 0.2 electron followed the gradient poorly."]}, "run_times": {"this_property": ["r²SCAN+rVV10 single point with electric field gradients (6 atoms, 400 k-points): 8 s on 4 vCPUs (AMD EPYC).", "r²SCAN+rVV10 single point (6 atoms, 400 k-points): 9 s on 4 vCPUs (AMD EPYC).", "Together these used 68 vCPU-seconds."]}}